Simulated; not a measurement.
{"formula": "Ti2Mo5", "space_group": "R-3m", "property": "relaxed structure and formation energy", "method": {"name": "r²SCAN", "program": "dft", "known_error": "On alloys and other crystals with few anions or none in our tests, it missed measured formation enthalpies by 0.05 eV per atom and volumes by 1.5% on average. Its competing phases and elements may have used any of our builds. Put on one zero, their energies agreed within 0.13 meV per atom in nine of ten, but about one magnetic run in fifty ended in another state."}, "notes": ["A learned potential took the relaxation's first steps, and DFT finished it. No distortion of lower symmetry was looked for, except any that an order of spins or orbitals brings, so the crystal may be unstable against one.", "The hull is built from a list of measured and predicted phases of these elements, in the same method. Most of those were relaxed by a learned potential and then loosely by DFT, which in a few left the potential's cell as it was.", "In our tests the cohesive energies of 22 transition metals missed by 0.4 eV per atom on average, and a compound carries its elements' errors in proportion.", "The states at the Fermi level are averaged over about 0.1 eV.", "A label such as Mo1 counts that element's sites, in the structure's order.", "The formation energy is relative to ω-Ti (lower in r²SCAN than its usual form) and bcc Mo.", "Our list of phases has no other structure of this formula, so none was compared."], "structure": {"cell": {"a": 4.44, "c": 19.21}, "sites": [["Ti", "6c", 0, 0, 0.4258], ["Mo", "3a", 0, 0, 0], ["Mo", "6c", 0, 0, 0.1464], ["Mo", "6c", 0, 0, 0.2847]], "relaxed_in": "r²SCAN", "before_relaxation": {"source": "a guess, made by putting other elements into another crystal's structure, and relaxing or resizing it with learned potentials", "space_group": "R-3m", "cell": {"a": 4.464, "c": 19.197}, "sites": [["Ti", "6c", 0, 0, 0.4259], ["Mo", "3a", 0, 0, 0], ["Mo", "6c", 0, 0, 0.1462], ["Mo", "6c", 0, 0, 0.2849]]}}, "values": {"formation_energy_eV_per_atom": -0.126, "energy_above_hull_meV_per_atom": 17, "cohesive_energy_eV_per_atom": 5.49, "band_gap_eV": 0.0, "states_at_fermi_level_per_eV_per_atom": 0.74, "unenhanced_sommerfeld_coefficient_mJ_per_K2_per_mol_of_atoms": 1.73, "density_g_per_cm3": 8.74, "volume_Å3_per_atom": 15.62, "magnetic_order": "none", "dimensions_of_bonding": 3, "is_polar": false, "nearest_neighbours_Å": {"Mo–Mo": 2.66, "Ti–Mo": 2.7}, "neighbours": {"Ti": "13 Mo (7 at 2.70 to 2.76 and 6 at 3.12 to 3.14 Å) and 1 Ti at 2.85 Å", "Mo1": "8 Mo (6 at 2.73 and 2 at 2.81 Å) and 6 Ti at 3.12 Å", "Mo2": "8 Mo (5 at 2.66 to 2.81 and 3 at 3.18 Å) and 6 Ti (3 at 2.76 and 3 at 3.14 Å)", "Mo3": "10 Mo (4 at 2.66 to 2.73 and 6 at 3.17 to 3.18 Å) and 4 Ti (3 at 2.70 and 1 at 2.71 Å)"}, "lowest_mixture_of_other_formulas": [{"formula": "TiMo2", "space_group": "I4/mmm", "share_of_atoms": 0.643, "formation_energy_eV_per_atom": -0.147, "structure_is_from": "OQMD"}, {"formula": "TiMo4", "space_group": "R-3m", "share_of_atoms": 0.357, "formation_energy_eV_per_atom": -0.137, "structure_is_from": "OQMD"}], "energy_above_that_mixture_meV_per_atom": 17}, "notes_on_the_results": {"notes": ["The relaxed crystal is itself among the listed phases, one built by analogy with a form of Ti₂W₃Mo₂.", "No lower state came from starting with parallel or opposed spins."]}, "run_times": {"relaxation_and_ground_state": ["The learned potential PET-MAD, first guess at the structure, which DFT may not use (7 atoms): 13 s on 4 vCPUs (AMD EPYC).", "r²SCAN single point, 11 runs: from 6 s (7 atoms, 320 k-points, light settings) to 19 s (14 atoms, 169 k-points, spin-polarised, light settings) on 4 vCPUs (AMD EPYC), summing to 2.0 min.", "r²SCAN single point, 2 runs (14 atoms, spin-polarised, light settings): 14 s (160 k-points) and 15 s (196 k-points) on 16 vCPUs (AMD EPYC).", "r²SCAN relaxation (7 atoms, 392 k-points, 6 steps): 17 s on 4 vCPUs (AMD EPYC).", "r²SCAN relaxation (7 atoms, 864 k-points, 5 steps): 11 s on 16 vCPUs (AMD EPYC).", "r²SCAN single point with band energies (7 atoms, 392 k-points, bands at 213 k-points): 19 s on 4 vCPUs (AMD EPYC).", "Together these used 22 vCPU-minutes."]}}